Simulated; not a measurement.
{"formula": "TlTi5Se8", "space_group": "C2/m", "property": "optical response and colour of a metal", "method": {"name": "r²SCAN", "program": "dft", "known_error": "In our tests on 21 metals, its reflectance near 633 nm missed the measured one by 4 percentage points in the median, but by 19 to 28 in copper, TiN and AuAl₂, and in an earlier test by 38 in VN."}, "notes": ["The spectrum is that of independent particles, without local fields or spin–orbit coupling. The free electrons' damping isn't calculated, but taken as 0.1 eV. The transitions between bands are smeared by 0.1 eV, and their lifetimes, which would smooth peaks and dips, are left out.", "A reflectance is a flat surface's at normal incidence, and the colour is that of its mirror reflection in daylight. They and ε are means over polarisations. The film is free-standing and has that mean ε, and the sunlight is AM1.5G. The sphere is far smaller than the wavelength, and a value for a range is a mean over photon energy. The dip is the lowest clear local minimum from 390 to 750 nm, and its place is only rough.", "These are the figures of the magnetic order that is given, and can change much with that order. The plasma energy and colour can be far off if the moments are false.", "The lowest plasmon is taken as the first energy at which ε₁ rises through zero with an ε₂ under 2, or under 5 if that zero is sharp. The strongest peak of energy loss can lie far higher. Over 8 eV ε₁ often grazes zero, so the plasmon can be many eV wide, and another zero could have counted. Its energy hasn't been tested against measurement.", "The remaining notes are on the crystal's structure and ground state.", "Without a U, r²SCAN can turn an insulating sulfide or selenide with moments into a metal, as r²SCAN did GaV₄S₈ in our tests, though most such metals had no gap in HSE06 either.", "r²SCAN can give a metal moments that are too large, or that the real one lacks, and can choose the wrong order."], "caution": "The crystal's structure or ground state is in some doubt; see the notes after the results.", "values": {"unscreened_plasma_energy_of_free_electrons_eV": 1.34, "least_unscreened_plasma_energy_over_polarisations_eV": 0.6, "polarisation_of_plasmon_and_onset": "in the direction in which the crystal conducts best", "lowest_plasmon_eV": 19.7, "interband_onset_eV": null, "reflectance_percent": {"450 nm": 32, "550 nm": 30, "633 nm": 33, "650 nm": 32}, "permittivity_at_633_nm": {"ε1": 8.4, "ε2": 7.3}, "dip_in_reflectance": {"wavelength_nm": 530, "reflectance_percent": 29}, "interband_ε2": {"0.5 eV": 32, "0.75 eV": 16, "1 eV": 12, "1.25 eV": 7.6, "1.5 eV": 6.5, "2 eV": 7.7, "3 eV": 7.6, "5 eV": 9.1}, "colour_CIELAB": {"L*": 63, "a*": 4, "b*": -1, "C*": 4}, "sunlight_absorbed_by_an_opaque_piece_percent": 65, "daylight_through_a_10_nm_film_percent": 49, "width_of_hyperbolic_range_eV": 0.0, "absorption_of_a_small_sphere_in_water_um2_per_um3": {"400 to 700 nm": 10, "700 to 1350 nm": 7.9}, "mean_interband_ε2_from_800_to_2500_nm": 13}, "structure": {"cell": {"a": 18.874, "b": 3.624, "c": 9.179, "beta": 103.95}, "sites": [["Tl", "2a", 0, 0, 0], ["Ti", "2d", 0, 0.5, 0.5], ["Ti", "4i", 0.1505, 0, 0.4894], ["Ti", "4i", 0.2094, 0, 0.8519], ["Se", "4i", 0.0733, 0, 0.674], ["Se", "4i", 0.261, 0, 0.3425], ["Se", "4i", 0.3391, 0, 1.0021], ["Se", "4i", 0.4143, 0, 0.6831]], "relaxed_in": "r²SCAN", "starting_structure": "a measured one from the Crystallography Open Database"}, "ground_state": {"method": "r²SCAN", "program": "dft", "energy_above_hull_meV_per_atom": 0, "magnetic_order": "ferromagnetic", "kind_of_order_is_decided_in_this_method": false}, "notes_on_the_results": {"notes": ["The free electrons' plasma energy is 1.34 eV (2.1 along b, 0.9 at 40° from a and 0.6 at 26° from c). The plasmon is given for light polarised in the direction in which the crystal conducts best. That polarisation's ε₁ first rises through zero at 1.00 eV, but with an ε₂ of 9.4 that is too damped to count as a plasmon. The lowest zero that is sharp, or has little loss, is the plasmon at 19.70 eV.", "Up to 8 eV, the mean ε₂ of the transitions between bands has a local peak of 11 at 4.2 eV. For light polarised in the direction in which the crystal conducts best, the ε₂ of the transitions between bands is already over 1 at 0.3 eV, the lowest energy that is looked at, so no onset is given. A clear window, in which it stays under 1 just above the plasmon, is looked for only where the plasmon lies under 5 eV.", "At 633 nm, depending on the polarisation, the reflectance runs from 29 to 37%, a contrast of 7 points by the unrounded values.", "Between 0.5 and 5 eV, a small sphere of it in water absorbs with its most prominent peak at 1.24 eV, where its cross-section for each volume is 10 μm² per μm³ and ε is −0.38 + 7.0i for the polarisation that absorbs most. By 5 eV that cross-section has risen further, to 46. The sphere's plasmon needs ε₁ near −3.5 and a small ε₂.", "From 0.3 eV, the lowest energy that is looked at, to 1.25 eV, ε₁ is negative for one polarisation and positive for another, and that is the widest of several such stretches. But to count as hyperbolic it has to be larger in size than ε₂ in both, and no such range is 0.05 eV wide. Within that stretch it comes nearest at 0.64 eV, where ε is −9.7 + 21i along b and 12 + 14i at 18° from c.", "The remaining notes are on the crystal's structure and ground state.", "One compound that might be among its lowest competing phases, TlTi₁₂Se₁₆ (structure by analogy, space group P-1, with 29 atoms in its primitive cell), went uncalculated, so the energy above the hull may be too low.", "The magnetic order is undecided, since the lowest states are too close to rank with confidence."]}, "run_times": {"this_property": ["r²SCAN single point with independent-particle optics (14 atoms, 392 k-points, 112 empty bands, k·p interpolation between the k-points, spin-polarised): 2.4 h on 16 vCPUs (AMD EPYC)."]}}